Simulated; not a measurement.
{"formula": "Fe2Se3", "space_group": "C2/m", "property": "electric field gradients and quadrupole couplings", "method": {"name": "r²SCAN", "program": "dft", "known_error": "In our tests on 74 crystals, none a known magnet or with a U, 83 quadrupole couplings lay typically 10% from the measured ones, but small ones can be far off, and in four salts with nearly degenerate d orbitals Fe's Mössbauer splittings were mostly 1.6 to 3 times too large."}, "notes": ["The gradients are for atoms at rest. Vzz is the tensor's principal value of largest size. A site's number counts its element's sites in the structure's order.", "The gradients are those of the magnetic state, whose order, uneven filling of the orbitals or slight distortion can give a site a gradient or an asymmetry that the structure's symmetry forbids. Where it makes a site's atoms differ, the largest is given.", "The remaining notes are on the crystal's structure and ground state.", "Without a U, r²SCAN can turn an insulating sulfide or selenide with moments into a metal, as r²SCAN did GaV₄S₈ in our tests, though most such metals had no gap in HSE06 either.", "r²SCAN can give a metal moments that are too large, or that the real one lacks, and can choose the wrong order."], "caution": "Some of these results are doubtful; see the notes after them.", "values": {"sites": {"Fe1": {"Vzz_1e21_V_per_m2": -1.44, "asymmetry": 0.43, "Vzz_axis": "towards a neighbouring Se"}, "Fe2": {"Vzz_1e21_V_per_m2": -2.02, "asymmetry": 1.0}, "Se1": {"Vzz_1e21_V_per_m2": 6.0, "asymmetry": 0.6}, "Se2": {"Vzz_1e21_V_per_m2": -6.6, "asymmetry": 0.93}, "Se3": {"Vzz_1e21_V_per_m2": 3.1, "asymmetry": 0.26}}}, "structure": {"cell": {"a": 13.252, "b": 3.621, "c": 8.485, "beta": 104.14}, "sites": [["Fe", "4i", 0.144, 0, 0.3184], ["Fe", "4i", 0.3403, 0, 0.1646], ["Se", "4i", 0.1383, 0, 0.0286], ["Se", "4i", 0.2058, 0, 0.6395], ["Se", "4i", 0.4809, 0, 0.681]], "relaxed_in": "r²SCAN", "starting_structure": "a calculated one from the Open Quantum Materials Database"}, "ground_state": {"method": "r²SCAN", "program": "dft", "energy_above_hull_meV_per_atom": 97, "magnetic_order": "ferrimagnetic"}, "notes_on_the_results": {"notes": ["By Löwdin's projections, Fe1's d orbitals hold 6.35 electrons, and dxy + dx²−y² − (dxz + dyz)/2 − dz² is −0.09, with z along the axis of Vzz; Fe2's d orbitals hold 6.36 electrons, and dxy + dx²−y² − (dxz + dyz)/2 − dz² is −0.04, with z along the axis of Vzz. These counts move charge from anions to cations, so they compare only between sites with like neighbours, and to about 0.03 electron. A positive imbalance makes Vzz more positive, but uneven p orbitals, which aren't counted, often outweigh it.", "At Se1, Se2 and Se3, a coarser mesh of k-points may change the gradient by up to a quarter, or by 0.04 × 10²¹ V/m² where it is small.", "Where the asymmetry is near 1, Vzz's sign and axis say little.", "The remaining notes are on the crystal's structure and ground state.", "Its opposed Fe moments are equal, as in an antiferromagnet, and it counts as ferrimagnetic only because no symmetry relates their sites."]}, "run_times": {"this_property": ["r²SCAN single point with electric field gradients, 2 runs (10 atoms, spin-polarised): 1.9 min (960 k-points) and 4.1 min (2,304 k-points) on 16 vCPUs (AMD EPYC).", "r²SCAN single point (10 atoms, 540 k-points, spin-polarised): 81 s on 16 vCPUs (AMD EPYC).", "Together these used 1.9 vCPU-hours."]}}